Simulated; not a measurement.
{"formula": "C26H22CuN4O10", "space_group": "P-1", "property": "orbital make-up of the electronic states", "method": {"name": "r²SCAN+rVV10, with Löwdin's projections of the states", "program": "our DFT code", "known_error": "In our tests on 61 crystals, our DFT code and VASP agreed within 0.05 eV on a centre and 1 point on a share nine times in ten, but another choice of orbitals often changes a share by 10 to 60% of itself, and typically moves a centre by 0.1 eV, or by 0.3 for an early metal's d and 0.7 for a metal's p."}, "notes": ["Our DFT code projects the states on free atoms' orbitals, made orthogonal by Löwdin's method, and our own script averages over energy, so counts and shares are approximate.", "A shell's centre is the mean energy of the middle 80% of its filled states, over all its element's atoms, and its marks are the means around their 10% and 90% points. Its count includes its share of the bonds, so a formally empty shell has one too.", "Energies are from the valence-band top, and states are counted down to −12 eV. A shell may have gaps between its marks, so its centre is a mean and needn't be a level. Weight in a distant band can pull a mark far out, and the centre too.", "The shares of the highest filled and the lowest empty state are means over any states that are degenerate with them. Those within 0.3 eV can differ, since a flatter band nearby can outweigh that state.", "The rest of the states lies in shells that aren't named, such as most elements' outer s, or in no orbital, as between the atoms. Most metals' empty p shells aren't projected on, so their neighbours' counts and shares take in part of that weight.", "The remaining notes are on the crystal's structure and ground state.", "Without a U, the gap in r²SCAN+rVV10 of a compound with moments on an open d shell can be several times too narrow.", "r²SCAN+rVV10 can choose the wrong magnetic order, or give one to a crystal that really has none."], "caution": "Some of these results are doubtful; see the notes after them.", "structure": {"cell": {"a": 6.582, "b": 7.53, "c": 12.65, "alpha": 83.82, "beta": 79.23, "gamma": 81.84}, "sites": [["N", "2i", 0.1886, 0.8193, 0.0782], ["N", "2i", 0.3911, 0.3126, 0.5594], ["H", "2i", 0.0457, 0.2443, 0.7959], ["H", "2i", 0.0804, 0.252, 0.1048], ["H", "2i", 0.0794, 0.1677, 0.5089], ["H", "2i", 0.0937, 0.0081, 0.3435], ["H", "2i", 0.1452, 0.3975, 0.9108], ["H", "2i", 0.186, 0.5338, 0.3008], ["H", "2i", 0.2252, 0.4885, 0.0163], ["H", "2i", 0.2929, 0.7184, 0.6057], ["H", "2i", 0.4172, -0.0175, 0.2075], ["H", "2i", 0.4431, 0.8683, 0.9614], ["H", "2i", 0.4326, 0.5186, 0.7784], ["Cu", "1a", 0, 0, 0], ["C", "2i", 0.1182, 0.7267, 0.1716], ["C", "2i", 0.2293, 0.8651, 0.7958], ["C", "2i", 0.219, 0.1531, 0.4482], ["C", "2i", 0.2284, 0.0651, 0.3563], ["C", "2i", 0.2492, 0.6028, 0.2248], ["C", "2i", 0.2454, 0.3676, 0.9723], ["C", "2i", 0.3914, 0.7893, 0.0354], ["C", "2i", 0.3954, 0.2246, 0.4614], ["C", "2i", 0.418, 0.8696, 0.708], ["C", "2i", 0.4097, 0.0513, 0.2792], ["C", "2i", 0.4245, 0.7826, 0.6155], ["C", "2i", 0.4592, 0.5728, 0.1805], ["C", "2i", 0.4681, 0.3345, 0.9173], ["O", "2i", 0.116, 0.7452, 0.7966], ["O", "2i", 0.1936, 0.2174, 0.0438], ["O", "2i", 0.2053, 0.9836, 0.8631], ["O", "2i", 0.2233, 0.3419, 0.62], ["O", "2i", 0.4444, 0.6474, 0.4237]], "relaxed_in": "r²SCAN+rVV10", "starting_structure": "a measured one from the Crystallography Open Database"}, "values": {"filled_shells": {"N 2p": {"electrons_per_atom": 2.6, "centre_eV": -6.57, "lower_mark_eV": -9.7, "upper_mark_eV": -2.5}, "H 1s": {"electrons_per_atom": 0.6, "centre_eV": -6.46, "lower_mark_eV": -10.3, "upper_mark_eV": -3.3}, "Cu 3d": {"electrons_per_atom": 9.3, "centre_eV": -2.09, "lower_mark_eV": -4.3, "upper_mark_eV": -0.5}, "C 2p": {"electrons_per_atom": 2.7, "centre_eV": -5.65, "lower_mark_eV": -10.1, "upper_mark_eV": -2.0}, "O 2p": {"electrons_per_atom": 4.6, "centre_eV": -4.19, "lower_mark_eV": -8.8, "upper_mark_eV": -1.6}}, "shares_within_0.3_eV_of_the_valence_band_top_percent": {"Cu 3d": 54, "O 2p": 27, "N 2p": 6, "C 2p": 4, "H 1s": 3, "the rest": 5}, "shares_within_0.3_eV_of_the_conduction_band_bottom_percent": {"O 2p": 36, "C 2p": 24, "N 2p": 23, "Cu 3d": 12, "the rest": 4}, "shares_of_the_highest_filled_state_percent": {"Cu 3d": 57, "O 2p": 28, "C 2p": 5, "H 1s": 4, "N 2p": 2, "the rest": 4}, "shares_of_the_lowest_empty_state_percent": {"O 2p": 41, "C 2p": 30, "N 2p": 26, "the rest": 3}, "other_spins_edge_below_the_valence_band_top_eV": 0.28, "other_spins_edge_above_the_conduction_band_bottom_eV": 0.0, "top_and_bottom_have_opposite_spins": false}, "ground_state": {"method": "r²SCAN+rVV10", "program": "our DFT code", "energy_above_hull_meV_per_atom": 327, "magnetic_order": "ferromagnetic", "kind_of_order_is_decided_in_this_method": false}, "notes_on_the_results": {"notes": ["What a shell has below the lowest energy that is counted, as in the 2s bands of N, O and F, is left out, so its count can be short. That limit may run through a band here, so the marks and centres of H 1s and C 2p may depend on it.", "The remaining notes are on the crystal's structure and ground state.", "The magnetic order is undecided, since the lowest states are too close to rank with confidence."]}, "run_times": {"this_property": ["Our DFT code, r²SCAN+rVV10 single point with density of states (63 atoms, 48 k-points, 360-point k-mesh for the density of states, spin-polarised): 5.8 min on 16 vCPUs (AMD EPYC)."]}}